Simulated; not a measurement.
{"formula": "Sb4(P2Se6)3", "space_group": "P2_1/c", "property": "point defect", "of": {"defect": "As on Se's site", "site": ["Se", "4e", 0.1578, 0.6498, 0.1077]}, "method": {"name": "r²SCAN+rVV10 supercell at one k-point, searched from several starting structures in PBEsol, corrected for its size, and set against HSE06's band edges", "program": "VASP 6.6.1, with our DFT code for the band edges and the permittivity, and pydefect 0.10.1 for the correction", "known_error": "Twenty-four acceptors' levels were 0.26 eV from measured ones on average, and mostly too deep; formation energies were 0.5 eV off for Schottky and Frenkel pairs, nearly all in halides, and a like calculation of neutral oxygen vacancies was 0.8 eV off."}, "notes": ["Only the nearest neighbours are listed, so longer bonds may be left out.", "The remaining notes are on the crystal's structure and ground state.", "The gap in r²SCAN+rVV10 is typically 20 to 30% too narrow, by our tests."], "values": {"host_band_gap_eV": 2.07, "stable_charges": [1, -1], "transition_levels": [{"charges": "+1/-1", "above_valence_band_eV": 0.66, "below_conduction_band_eV": 1.41}], "formation_energy_with_fermi_level_at_valence_band_top_eV": {"+1": 0.28, "0": 1.06, "-1": 1.6}, "formation_energy_with_fermi_level_in_mid_gap_eV": 0.57, "growth_for_these_energies": {"favours_the_defect": "most", "chemical_potentials_from_elements_at_0_K_eV": {"As": -0.07, "Se": -0.18}, "in_equilibrium_with": ["elemental P", "solid As₂Se₃ from the Materials Project", "solid Sb₂Se₃ from the Materials Project"]}, "capture_of_a_carrier": {"charge_before": 0, "captures": "electron", "zero_phonon_line_eV": 1.53, "relaxation_energy_eV": 0.47, "mean_phonon_energy_meV": 19, "huang_rhys_factor": 24.6, "classical_barrier_to_nonradiative_capture_eV": 0.6, "emission_peak_if_radiative_eV": 1.06, "emission_width_at_300_K_eV": 0.38}}, "structure": {"cell": {"a": 9.553, "b": 7.49, "c": 22.884, "beta": 113.64}, "sites": [["Sb", "4e", 0.0531, 0.0906, 0.343], ["Sb", "4e", 0.3896, 0.2129, 0.6422], ["P", "4e", 0.0752, 0.0704, 0.1439], ["P", "4e", 0.2472, 0.6491, 0.6856], ["P", "4e", 0.4229, 0.5477, 0.9513], ["Se", "4e", 0.1255, 0.1526, 0.0608], ["Se", "4e", 0.1483, 0.0537, 0.8811], ["Se", "4e", 0.1491, 0.2258, 0.7176], ["Se", "4e", 0.1578, 0.6498, 0.1077], ["Se", "4e", 0.1985, 0.5766, 0.9575], ["Se", "4e", 0.2242, 0.7487, 0.2698], ["Se", "4e", 0.4327, 0.1423, 0.3829], ["Se", "4e", 0.4739, 0.5356, 0.7025], ["Se", "4e", 0.4823, 0.1834, 0.053]], "relaxed_in": "r²SCAN+rVV10", "starting_structure": "a calculated one from the Materials Project"}, "ground_state": {"method": "r²SCAN+rVV10", "program": "our DFT code", "energy_above_hull_meV_per_atom": 0, "magnetic_order": "none"}, "notes_on_the_results": {"notes": ["Charges from +1 to −1 were calculated, in a supercell of 112 atoms whose images lie 12.1 Å apart. There, at one mean-value k-point, away from Γ, VASP relaxed eleven defect structures with PBEsol, and then, with r²SCAN+rVV10, the best at each charge that the defect held. A relaxation stops, often at its first step in the second functional, once it is predicted to gain under 4 meV more in the first or 8 meV in the second, and that gain is counted. One that runs out of steps may have up to 50 meV left. The size correction (after Kumagai and Oba) uses a static permittivity of 13 to 50 by axis. Of three sites it is on the one that is lowest at a charge of −1, by 0.31 and 0.40 eV in PBEsol. Its other charges were started only there, and on another site its levels may differ. Of the nine sites that Se has, only three were calculated.", "Aligned by the mean electrostatic potential, HSE06's valence-band top lies 0.24 eV below r²SCAN+rVV10's, and its conduction-band bottom 0.18 eV above r²SCAN+rVV10's, whose gap is 1.65 eV with the supercell's settings. These values leave out spin–orbit coupling, which narrows the ground state's gap by 0.04 eV. Unless it is said below, a deep level stays put while those edges move, so its depth changes by that edge's shift.", "The level (+1/−1) takes more than one electron at once (negative U), and there the charge 0 lies 0.12 eV higher.", "At a charge of −1, it has 1 P at 2.31 Å and 1 Sb at 2.72 Å, where Se had 1 P at 2.23 Å and 1 Sb at 2.71 Å. At a charge of +1, it has 1 P at 2.36 Å and 1 Se at 2.51 Å, where Se had 1 P at 2.23 Å and 1 Sb at 2.71 Å (of which 1 Sb is now 2.94 Å away), and lies 0.8 Å off the site.", "At a charge of 0 the defect can capture an electron from the conduction-band bottom, which frees 1.53 eV. The atoms then move, by 7.3 amu^½ Å in mass-weighted distance, and give 0.47 eV to phonons, so the emission peaks at 1.06 eV. Of that relaxation, 0.09 eV is the correction for the cell's size, mostly for the ions' polarisation beyond it. The motion and its forces are only those within the cell. By the forces that set off that motion, the phonons' mean energy is 19 meV, and so the Huang–Rhys factor is 25. That makes the band 0.22 eV wide at half its height in the cold, and 0.38 eV at 300 K. The two states' parabolas cross 0.60 eV up, which is the classical barrier to capture without light. Any error in HSE06's gap passes into these energies. This capture is at the level (0/−1), 0.54 eV above the valence-band top and 1.53 eV below the conduction-band bottom. That isn't among the levels above, since the state at a charge of 0 misses being stable by 0.12 eV where it comes nearest. In that state, with one unpaired electron and 55% of the atoms' spin on one As, it has 1 P at 2.30 Å and 1 Sb at 2.71 Å, where Se had 1 P at 2.23 Å and 1 Sb at 2.71 Å. Stiff modes rule the phonons' mean energy, so the Huang–Rhys factor is a lower bound. In our tests in GaN, this method's emission peaks were 0.15 to 0.9 eV too low.", "With the Fermi level less than 0.47 eV below the conduction-band bottom its energy is below zero, so it would form until it had pushed the Fermi level back."]}, "run_times": {"this_property": ["Our DFT code, r²SCAN single point, 2 runs (56 atoms): 18 s (9 k-points) and 47 s (32 k-points) on 16 vCPUs (AMD EPYC).", "Our DFT code, r²SCAN single point with band energies, 4 runs (56 atoms): from 33 s (18 k-points, bands at 4 k-points) to 1.9 min (9 k-points, bands at 32 k-points) on 16 vCPUs, summing to 4.7 min.", "Our DFT code, HSE06 single point with band energies (56 atoms, 4 k-points, bands at 3 k-points): 2.7 h on 32 vCPUs (AMD EPYC).", "Our DFT code, r²SCAN DFPT Γ-point phonons, permittivity and Born charges with their ground state (56 atoms, 12 k-points, 24-point k-mesh for the density and further k-points of its own for the field's response): 22 min on 16 vCPUs (AMD EPYC).", "Our DFT code, r²SCAN DFPT Γ-point phonons with their ground state (56 atoms, 40 k-points): 34 min on 16 vCPUs (AMD EPYC).", "pydefect, finite-size charge corrections, 41 runs: 2 to 13 s each on 4 vCPUs, summing to 4.0 min.", "Its runs, timed or not, include those on the perfect crystal, and any on an element, but not those behind its hull of competing phases."]}}